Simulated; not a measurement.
{"series": "On bare monoclinic ZrO₂(-111), one Zr atom takes one CF₃COO after another", "what_changes": "their number", "about": "These values are gathered from the members' own records, and the series may have further members that aren't given here. A pair of members is compared in the methods that have both. The methods disagree on it if two put it in opposite orders, each by more than any stated margin, and it's otherwise too close to tell if one is within that margin. Signs are counted likewise. A percentage is null where the mean size is within the margin. Agreement between methods doesn't show that they're right.", "quantities": [{"quantity": "the energy to take up the last ligand from its acid, in eV", "methods_and_checks": ["A model of a step in thermal atomic layer etching. Materials and reagents are varied systematically, so this pair needn't be a known or workable etch. Each value is the energy of its equation's right side less the left, so a large positive one is a very unfavourable step. What isn't in square brackets is a gas. Each gas is the one written molecule, though some would condense or form dimers, as those of Al and Ga do strongly. Plane-wave PAW DFT, with no zero-point terms. Learned potentials proposed the structures, r²SCAN+rVV10 converged them, and any other method is a single point on those. RPBE has no dispersion term, so can put a state that dispersion binds, as it does a large adsorbed molecule, far too high. This sort missed our check against whether acetylacetone etches oxide powders continuously, a little or not at all, which tests only an order. Over 9 cases, the energy of an atom's whole removal from one flat face in r²SCAN+rVV10 put 7 of 20 like pairs (35%) in the measured order, where the mark was 75% and chance gives 50%. So these energies alone don't tell which oxides an acid etches. No other acid was tested. Split afterwards, 4 of 6 pairs of one valence were right, but only 3 of the other 14. The likely reason is that these energies lack the entropy of the gas that is used up, and so favour a metal that takes more ligands. With two or more ligands on the atom, one search alone can miss a far lower form. "], "members": [{"member": "1", "note": "[surface] + CF₃COOH → [Zr with 1 CF₃COO, 1 H].", "r²SCAN+rVV10": -2.89, "HSE06-D3(BJ)": -2.85, "rev-vdW-DF2": -2.54, "RPBE": -1.55, "ωB97M-V": -3.01}, {"member": "2", "note": "[Zr with 1 CF₃COO, 1 H] + CF₃COOH → [Zr with 2 CF₃COO, 2 H]. With 2 CF₃COO, 1 of the surface's own O has changed site. That state's energy includes this, on which the methods can differ much. By a learned potential, the surface with 2 CF₃COO on its Zr atom and 2 H on its O atoms is metastable by about 0.7 eV.", "r²SCAN+rVV10": -2.23, "HSE06-D3(BJ)": -2.04, "rev-vdW-DF2": -1.85, "RPBE": -0.53, "ωB97M-V": -2.35}, {"member": "3", "note": "[Zr with 2 CF₃COO, 2 H] + CF₃COOH → [Zr with 3 CF₃COO, 3 H]. With 2 CF₃COO, 1 of the surface's own O has changed site. That state's energy includes this, on which the methods can differ much. With 3 CF₃COO, 1 of the surface's own O has changed site. That state's energy includes this, on which the methods can differ much. With 3 CF₃COO, a ligand is mainly bonded to a neighbouring Zr atom. By a learned potential, the surface with 3 CF₃COO on its Zr atom and 3 H on its O atoms is metastable by about 0.8 eV.", "r²SCAN+rVV10": -2.03, "HSE06-D3(BJ)": -1.85, "rev-vdW-DF2": -1.69, "RPBE": -0.48, "ωB97M-V": -2.1}, {"member": "4", "note": "[Zr with 3 CF₃COO, 3 H] + CF₃COOH → [Zr with 4 CF₃COO, 4 H]. With 3 CF₃COO, 1 of the surface's own O has changed site. That state's energy includes this, on which the methods can differ much. With 3 CF₃COO, a ligand is mainly bonded to a neighbouring Zr atom. With 4 CF₃COO, 1 of the surface's own O has changed site. That state's energy includes this, on which the methods can differ much. With 4 CF₃COO, a ligand is mainly bonded to a neighbouring Zr atom. By a learned potential, the surface with 4 CF₃COO on its Zr atom and 4 H on its O atoms is metastable by about 1.1 eV.", "r²SCAN+rVV10": -1.26, "HSE06-D3(BJ)": -1.09, "rev-vdW-DF2": -0.91, "RPBE": 0.41, "ωB97M-V": -1.32}], "agreement": {"margin": 0.03, "all methods but RPBE": {"on_each_member's_sign": {"agree": 4, "disagree": 0}, "on_each_pair's_order": {"agree": 6, "disagree": 0}}, "all methods": {"on_each_member's_sign": {"agree": 3, "disagree": 1}, "on_each_pair's_order": {"agree": 6, "disagree": 0}}, "HSE06-D3(BJ) against r²SCAN+rVV10": {"on_each_member's_sign": {"agree": 4, "disagree": 0}, "on_each_pair's_order": {"agree": 6, "disagree": 0}, "mean_difference": 0.145, "mean_absolute_difference_as_percent_of_the_mean_size": 6.9, "mean_absolute_difference_in_changes_between_members_as_percent_of_their_mean_size": 9.0}, "rev-vdW-DF2 against r²SCAN+rVV10": {"on_each_member's_sign": {"agree": 4, "disagree": 0}, "on_each_pair's_order": {"agree": 6, "disagree": 0}, "mean_difference": 0.355, "mean_absolute_difference_as_percent_of_the_mean_size": 16.9, "mean_absolute_difference_in_changes_between_members_as_percent_of_their_mean_size": 2.4}, "ωB97M-V against r²SCAN+rVV10": {"on_each_member's_sign": {"agree": 4, "disagree": 0}, "on_each_pair's_order": {"agree": 6, "disagree": 0}, "mean_difference": -0.0925, "mean_absolute_difference_as_percent_of_the_mean_size": 4.4, "mean_absolute_difference_in_changes_between_members_as_percent_of_their_mean_size": 4.5}, "RPBE against r²SCAN+rVV10": {"on_each_member's_sign": {"agree": 3, "disagree": 1}, "on_each_pair's_order": {"agree": 6, "disagree": 0}, "mean_difference": 1.56, "mean_absolute_difference_as_percent_of_the_mean_size": 74.4, "mean_absolute_difference_in_changes_between_members_as_percent_of_their_mean_size": 23.6}}}]}